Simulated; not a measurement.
{"formula": "Nb3AsP6O24", "space_group": "R3", "property": "relaxed structure and formation energy", "method": {"name": "r²SCAN", "program": "dft", "known_error": "On oxides and halides in our tests, it missed measured formation enthalpies by 0.07 eV per atom and volumes by 1% on average. Its competing phases and elements may have used any of our builds. Put on one zero, their energies agreed within 0.13 meV per atom in nine of ten, but about one magnetic run in fifty ended in another state."}, "notes": ["A learned potential took the relaxation's first steps, and DFT finished it. No distortion of lower symmetry was looked for, except any that an order of spins or orbitals brings, so the crystal may be unstable against one.", "The hull is built from a list of measured and predicted phases of these elements, in the same method. Most of those were relaxed by a learned potential and then loosely by DFT, which in a few left the potential's cell as it was.", "In our tests the cohesive energies of 22 transition metals missed by 0.4 eV per atom on average, and a compound carries its elements' errors in proportion.", "A label such as Nb1 counts that element's sites, in the structure's order.", "Our list of phases has no other structure of this formula, so none was compared.", "The gap in r²SCAN is typically 20 to 30% too narrow, by our tests."], "values": {"formation_energy_eV_per_atom": -2.442, "energy_above_hull_meV_per_atom": 0, "cohesive_energy_eV_per_atom": 5.7, "band_gap_eV": 2.33, "gap_is_direct": true, "least_direct_gap_eV": 2.33, "density_g_per_cm3": 3.17, "volume_Å3_per_atom": 14.24, "magnetic_order": "none", "dimensions_of_bonding": 3, "is_polar": true, "nearest_neighbours_Å": {"P–O": 1.48, "Nb–O": 1.93, "As–O": 2.02}, "neighbours": {"Nb1, Nb2 and Nb3": "6 O at 1.93 to 2.01 Å [NbO₆ octahedron, angles 87 to 95°]", "As": "6 O (3 at 2.02 and 3 at 2.21 Å) [AsO₆ octahedron]", "P1 and P2": "4 O at 1.48 to 1.55 Å", "O1, O2, O3, O5, O6 and O7": "1 P at 1.54 to 1.55 Å and 1 Nb at 1.93 to 2.01 Å (P–O–Nb 145 to 158°)", "O4 and O8": "1 P at 1.48 to 1.51 Å and 1 As at 2.02 to 2.21 Å (P–O–As 142 to 144°)"}, "lowest_mixture_of_other_formulas": [{"formula": "Nb5O2(PO4)7", "space_group": "C2/c", "share_of_atoms": 0.741, "formation_energy_eV_per_atom": -2.613}, {"formula": "AsPO4", "space_group": "Pnma", "share_of_atoms": 0.176, "formation_energy_eV_per_atom": -1.872, "structure_is_from": "the Materials Project"}, {"formula": "P2O5", "space_group": "Pnma", "share_of_atoms": 0.082, "formation_energy_eV_per_atom": -2.118, "structure_is_from": "the Materials Project"}], "energy_above_that_mixture_meV_per_atom": -1}, "structure": {"cell": {"a": 8.66, "c": 22.363}, "sites": [["Nb", "3a", 0, 0, 0], ["Nb", "3a", 0, 0, 0.2161], ["Nb", "3a", 0, 0, 0.4956], ["As", "3a", 0, 0, 0.7098], ["P", "9b", 0.0089, 0.7293, 0.1059], ["P", "9b", 0.0543, 0.3866, 0.2735], ["O", "9b", 0.0207, 0.1952, 0.5493], ["O", "9b", 0.02, 0.8307, 0.1639], ["O", "9b", 0.069, 0.8625, 0.053], ["O", "9b", 0.0799, 0.8396, 0.7645], ["O", "9b", 0.1456, 0.4718, 0.9299], ["O", "9b", 0.1565, 0.6788, 0.113], ["O", "9b", 0.1797, 0.4495, 0.6199], ["O", "9b", 0.1858, 0.4516, 0.3247]], "relaxed_in": "r²SCAN", "before_relaxation": {"source": "a guess, made by putting other elements into another crystal's structure, and relaxing or resizing it with learned potentials", "space_group": "R3", "cell": {"a": 8.689, "c": 22.316}, "sites": [["Nb", "3a", 0, 0, 0], ["Nb", "3a", 0, 0, 0.2179], ["Nb", "3a", 0, 0, 0.4951], ["As", "3a", 0, 0, 0.709], ["P", "9b", 0.0127, 0.7339, 0.1071], ["P", "9b", 0.0533, 0.3865, 0.273], ["O", "9b", 0.0177, 0.1945, 0.5487], ["O", "9b", 0.0257, 0.8353, 0.1653], ["O", "9b", 0.0694, 0.8648, 0.0535], ["O", "9b", 0.0754, 0.8328, 0.7675], ["O", "9b", 0.146, 0.4706, 0.9313], ["O", "9b", 0.1641, 0.6887, 0.1126], ["O", "9b", 0.1794, 0.4507, 0.6195], ["O", "9b", 0.186, 0.4549, 0.3243]]}}, "notes_on_the_results": {"notes": ["Through its 6 O, each Nb shares corners with 6 P. Through its 6 O, As shares corners with 6 P. Through its 4 O, each P shares corners with 3 Nb and 1 As.", "The formation energy is relative to bcc Nb, black As (not its usual form), black P (measured enthalpies usually start from red P or else from white P, which lies higher) and O₂ molecules.", "The relaxed crystal is itself among the listed phases, one built by analogy with a form of Nb₃SbP₆O₂₄.", "No moments survive from a start with parallel spins.", "The band gap is direct, at the zone-boundary point k = (0, 0, 1.5). The valence bands are as high at Γ, to within 0.01 eV. Here k is in the reciprocal axes of the conventional cell."]}, "run_times": {"relaxation_and_ground_state": ["The learned potential PET-MAD, first guess at the structure, which DFT may not use (34 atoms): 19 s on 4 vCPUs (AMD EPYC).", "r²SCAN single point, 2 runs (34 atoms): 14 s (25 k-points, spin-polarised) and 20 s (98 k-points) on 16 vCPUs (AMD EPYC).", "r²SCAN relaxation (34 atoms, 25 k-points, 9 steps): 21 s on 16 vCPUs (AMD EPYC).", "r²SCAN single point with band energies, 2 runs (34 atoms, 25 k-points): 14 s (bands at 14 k-points) and 24 s (bands at 43 k-points) on 16 vCPUs (AMD EPYC).", "Together these used 26 vCPU-minutes."]}}